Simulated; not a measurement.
{"formula": "Ni2ZnGa", "space_group": "P4/mmm", "property": "relaxed structure and formation energy", "method": {"name": "r²SCAN", "program": "dft", "known_error": "On alloys and other crystals with few anions or none in our tests, it missed measured formation enthalpies by 0.05 eV per atom and volumes by 1.5% on average. Its competing phases and elements may have used any of our builds. Put on one zero, their energies agreed within 0.13 meV per atom in nine of ten, but about one magnetic run in fifty ended in another state."}, "notes": ["A learned potential took the relaxation's first steps, and DFT finished it. No distortion of lower symmetry was looked for, except any that an order of spins or orbitals brings, so the crystal may be unstable against one.", "The hull is built from a list of measured and predicted phases of these elements, in the same method. Most of those were relaxed by a learned potential and then loosely by DFT, which in a few left the potential's cell as it was.", "In our tests the cohesive energies of 22 transition metals missed by 0.4 eV per atom on average, and a compound carries its elements' errors in proportion.", "The states at the Fermi level are averaged over about 0.1 eV.", "The formation energy is relative to ferromagnetic fcc Ni, hcp Zn and α-Ga."], "structure": {"cell": {"a": 3.847, "c": 3.175}, "sites": [["Ni", "2e", 0, 0.5, 0.5], ["Zn", "1a", 0, 0, 0], ["Ga", "1c", 0.5, 0.5, 0]], "relaxed_in": "r²SCAN", "before_relaxation": {"source": "a calculated one from the Open Quantum Materials Database", "space_group": "P4/mmm", "cell": {"a": 3.929, "c": 3.153}, "sites": [["Ni", "2e", 0, 0.5, 0.5], ["Zn", "1a", 0, 0, 0], ["Ga", "1c", 0.5, 0.5, 0]]}}, "values": {"formation_energy_eV_per_atom": -0.324, "energy_above_hull_meV_per_atom": 11, "cohesive_energy_eV_per_atom": 3.73, "band_gap_eV": 0.0, "states_at_fermi_level_per_eV_per_atom": 0.65, "unenhanced_sommerfeld_coefficient_mJ_per_K2_per_mol_of_atoms": 1.54, "density_g_per_cm3": 8.92, "volume_Å3_per_atom": 11.75, "magnetic_order": "none", "dimensions_of_bonding": 3, "is_polar": false, "nearest_neighbours_Å": {"Ni–Ga": 2.49, "Ni–Zn": 2.49}, "neighbours": {"Ni": "4 Zn at 2.49 Å, 4 Ga at 2.49 Å and 4 Ni at 2.72 Å [cuboctahedron]", "Zn": "8 Ni at 2.49 Å and 4 Ga at 2.72 Å [cuboctahedron]", "Ga": "8 Ni at 2.49 Å and 4 Zn at 2.72 Å [cuboctahedron]"}, "shortest_distances_of_other_pairs_Å": {"Zn–Zn": 3.18, "Ga–Ga": 3.18}, "lowest_mixture_of_other_formulas": [{"formula": "Ni6Zn5Ga", "space_group": "P2/m", "share_of_atoms": 0.505, "formation_energy_eV_per_atom": -0.286, "structure_is_from": "Alexandria"}, {"formula": "Ni3ZnGa3", "space_group": "Ia-3d", "share_of_atoms": 0.277, "formation_energy_eV_per_atom": -0.393, "structure_is_from": "the Materials Project"}, {"formula": "Ni13Ga9", "space_group": "C2/m", "share_of_atoms": 0.218, "formation_energy_eV_per_atom": -0.376, "structure_is_from": "the Materials Project"}], "energy_above_that_mixture_meV_per_atom": 11}, "notes_on_the_results": {"notes": ["Another structure of this formula, one from the Materials Project in space group Fm-3m, lies 8 meV per atom below the crystal. That structure has a formation energy of −0.333 eV per atom and 11.7 Å³ per atom, and is listed with 4 atoms in its primitive cell. On its own mesh of k-points, that structure's gap is zero in r²SCAN.", "No lower state came from starting with parallel or opposed spins. The first, coarse run had moments, which died in the relaxation."]}, "run_times": {"relaxation_and_ground_state": ["The learned potential PET-OMat, first guess at the structure, which DFT may not use (4 atoms): 9 s on 4 vCPUs (AMD EPYC).", "r²SCAN single point, 12 runs: from 3 s (4 atoms, 700 k-points, light settings) to 14 s (8 atoms, 7×7×7 k-mesh, spin-polarised, light settings) on 4 vCPUs (Intel Xeon), summing to 92 s.", "r²SCAN relaxation, 2 runs (4 atoms, 768 k-points, spin-polarised, 5 steps): 19 s each on 4 vCPUs (Intel Xeon).", "r²SCAN relaxation (4 atoms, 4,394 k-points, 10 steps): 9 s on 16 vCPUs (AMD EPYC).", "r²SCAN single point with band energies (4 atoms, 882 k-points, bands at 371 k-points): 10 s on 4 vCPUs (Intel Xeon).", "Together these used 12 vCPU-minutes."]}}